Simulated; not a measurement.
{"formula": "AcPaNi2Si2", "space_group": "P-3m1", "property": "plasma frequency and Fermi velocity", "method": {"name": "r²SCAN", "program": "The DFT code and BoltzTraP2 26.3.1", "known_error": "In our tests on 28 metals, its plasma frequencies missed the measured ones by 13% in the median and were mostly too high, most of all in the magnets Fe and FeSn, at 1.7 and 2.6 times the measured."}, "notes": ["BoltzTraP2 interpolated the bands from 564 irreducible k-points. The sums over the Fermi surface are at 300 K, without spin–orbit coupling. The plasma frequency is Drude's, unscreened. All electrons are taken to have one mean free path λ, which isn't calculated. Correlations that make electrons heavier are left out.", "In reality an actinide's 5f bands are much changed by spin–orbit coupling and by correlation, which are left out, so these figures are only a rough guide wherever those bands reach the Fermi level.", "The remaining notes are on the crystal's structure and ground state.", "Few compounds of Pa have been made, so a missing competing phase is likelier than usual.", "DFT can miss strong correlation in the 5f bands of protactinium, so the real states at the Fermi level may be quite different."], "values": {"plasma_frequency_eV": 1.71, "rms_fermi_velocity_1e5_m_per_s": 2.86, "resistivity_times_mean_free_path_1e-16_ohm_m2": 51.7, "lowest_plasma_frequency_eV": 1.7, "highest_plasma_frequency_eV": 1.72, "resistivity_times_mean_free_path_along_best_axis_1e-16_ohm_m2": 50.3, "resistivity_times_mean_free_path_along_worst_axis_1e-16_ohm_m2": 54.7}, "structure": {"cell": {"a": 4.127, "c": 8.051}, "sites": [["Ac", "1a", 0, 0, 0], ["Pa", "1b", 0, 0, 0.5], ["Ni", "2d", "1/3", "2/3", 0.2911], ["Si", "2d", "1/3", "2/3", 0.7201]], "relaxed_in": "r²SCAN", "starting_structure": "a calculated one from the Alexandria database"}, "ground_state": {"method": "r²SCAN", "program": "dft", "energy_above_hull_meV_per_atom": 8, "magnetic_order": "none"}, "notes_on_the_results": {"notes": ["The plasma frequency is 1.70 eV in the ab plane and 1.72 along c, with a root mean square of 1.71. On their own k-mesh, these sums have 0.27 states per eV and atom at the Fermi level.", "The resistivity times λ is 50.3 × 10⁻¹⁶ Ω m² in the ab plane and 54.7 along c, with a harmonic mean of 51.7."]}, "run_times": {"this_property": ["r²SCAN single point with band energies, 2 runs (6 atoms, 450 k-points): 36 s (bands at 84 k-points) and 48 s (bands at 198 k-points) on 4 vCPUs (Intel Xeon).", "r²SCAN single point with band energies, 3 runs (6 atoms, 450 k-points): from 10 s (bands at 564 k-points) to 25 s (bands at 320 k-points) on 16 vCPUs, summing to 54 s.", "BoltzTraP2, band interpolation and Boltzmann transport, 3 runs (6 atoms, 6 bands): from 3 s (84 irreducible k-points) to 4 s (564 irreducible k-points) on 4 vCPUs (Intel Xeon), summing to 11 s.", "Together these used 21 vCPU-minutes."]}}